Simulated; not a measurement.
{"formula": "Na4NiSeO6", "space_group": "C2", "property": "band gap", "method": {"name": "HSE06, without phonons or spin–orbit coupling", "program": "dft", "known_error": "In our tests on 44 magnetic insulators of 3d metals, HSE06 missed the measured gap, mostly an edge of absorption, by 0.7 eV on average, and was usually too wide."}, "notes": ["Whether the gap is direct is judged in the zone of the magnetic cell, which is twice as large as the crystal's primitive cell and folds its bands.", "Excitations within a partly filled d shell can absorb light far below this gap.", "The remaining notes are on the crystal's structure and ground state.", "r²SCAN+U can choose the wrong magnetic order, or give one to a crystal that really has none."], "structure": {"cell": {"a": 5.313, "b": 9.171, "c": 5.564, "beta": 109.24}, "sites": [["Na", "2a", 0, 0, 0], ["Na", "2a", 0, 0.3196, 0], ["Na", "2a", 0, 0.6655, 0], ["Na", "2b", 0, 0.1608, 0.5], ["Ni", "2b", 0, 0.8281, 0.5], ["Se", "2b", 0, 0.4937, 0.5], ["O", "4c", 0.1956, 0.6427, 0.7013], ["O", "4c", 0.2149, 0.4841, 0.3029], ["O", "4c", 0.2261, 0.3567, 0.7024]], "relaxed_in": "r²SCAN+U (U = 2.4 eV on Ni)", "starting_structure": "a calculated one from the Open Quantum Materials Database"}, "values": {"band_gap_eV": 3.33, "gap_type": "direct", "least_direct_gap_eV": 3.33, "sizes_of_the_largest_moments_within_atomic_spheres_μB": {"Ni": 1.71}}, "ground_state": {"method": "r²SCAN+U", "program": "dft", "energy_above_hull_meV_per_atom": 30, "band_gap_eV": 2.19, "magnetic_order": "antiferromagnetic"}, "run_times": {"this_property": ["HSE06 single point with band energies (24 atoms, 32 k-points, bands at 5 k-points, spin-polarised): 1.9 min on 16 vCPUs (Intel Xeon)."]}}